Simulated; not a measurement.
{"formula": "HfZrSbAs", "space_group": "P-3m1", "property": "Bader charges", "method": {"name": "r²SCAN, with Bader's analysis of the density", "program": "our DFT code", "known_error": "In our tests on over 100 crystals, our DFT code's and VASP's mean charges of an element differed by 0.01 e in the median, and by about 0.3 e at most, in perchlorates, where our DFT code's match a calculation with all the electrons."}, "notes": ["A Bader charge is not an oxidation state: in a salt it's usually smaller, and in an alloy it also counts how the atoms share the space.", "Our own script averages the atoms' charges, and gives any maximum of the density on a bond between two like atoms of a non-metal or metalloid to those atoms.", "Electrons between the atoms, as in an electride, count as an atom's unless the density has a maximum there.", "The values leave out spin–orbit coupling."], "values": {"mean_charges_e": {"Hf": 1.59, "Zr": 1.55, "Sb": -1.33, "As": -1.81}, "mean_basin_volumes_Å3": {"Hf": 15.0, "Zr": 15.2, "Sb": 31.9, "As": 25.9}}, "structure": {"cell": {"a": 3.918, "c": 13.261}, "sites": [["Hf", "2d", "1/3", "2/3", 0.1066], ["Zr", "2d", "1/3", "2/3", 0.3917], ["Sb", "2d", "1/3", "2/3", 0.753], ["As", "1a", 0, 0, 0], ["As", "1b", 0, 0, 0.5]], "relaxed_in": "r²SCAN", "starting_structure": "a calculated one from the Open Quantum Materials Database"}, "ground_state": {"method": "r²SCAN", "program": "our DFT code", "energy_above_hull_meV_per_atom": 0, "magnetic_order": "none"}, "run_times": {"this_property": ["Our DFT code, r²SCAN single point with Bader charges (8 atoms, 676 k-points): 31 s on 4 vCPUs (AMD EPYC)."]}}